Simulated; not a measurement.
{"formula": "CaPd2Ge2", "space_group": "I4/mmm", "property": "orbital make-up of the electronic states", "method": {"name": "r²SCAN, with Löwdin's projections of the states", "program": "our DFT code", "known_error": "In our tests on 61 crystals, our DFT code and VASP agreed within 0.05 eV on a centre and 1 point on a share nine times in ten, but another choice of orbitals often changes a share by 10 to 60% of itself, and typically moves a centre by 0.1 eV, or by 0.3 for an early metal's d and 0.7 for a metal's p."}, "notes": ["Our DFT code projects the states on free atoms' orbitals, made orthogonal by Löwdin's method, and our own script averages over energy, so counts and shares are approximate.", "A shell's centre is the mean energy of the middle 80% of its filled states, over all its element's atoms, and its marks are the means around their 10% and 90% points. Its count includes its share of the bonds, so a formally empty shell has one too.", "Energies are from the Fermi level, and states are counted down to −12 eV, or −17 for Ge 4s and Ge 4p. A shell may have gaps between its marks, so its centre is a mean and needn't be a level. Weight in a distant band can pull a mark far out, and the centre too.", "Densities of states are of both spins, and are converged to about 5%, except beside narrow peaks and in dips. Those at the Fermi level are averaged over about 0.1 eV, so beside a steep edge they take in its tail.", "The rest of the states lies in shells that aren't named, such as most elements' outer s, or in no orbital, as between the atoms. Most metals' empty p shells aren't projected on, so their neighbours' counts and shares take in part of that weight.", "The empty d shell of Ca is projected on for the shares, and not for the counts.", "The d shell of Ca is wide enough to take in part of the neighbours' states, so its weight at the Fermi level can be too high."], "caution": "The crystal's structure or ground state is in some doubt; see the notes after the results.", "values": {"filled_shells": {"Pd 4d": {"electrons_per_atom": 9.3, "centre_eV": -3.58, "lower_mark_eV": -5.1, "upper_mark_eV": -1.9}, "Ge 4s": {"electrons_per_atom": 1.5, "centre_eV": -9.01, "lower_mark_eV": -10.7, "upper_mark_eV": -2.7}, "Ge 4p": {"electrons_per_atom": 3.1, "centre_eV": -3.33, "lower_mark_eV": -6.2, "upper_mark_eV": -0.5}}, "states_at_the_fermi_level_per_eV_per_atom": 0.5, "mean_states_per_eV_per_atom_in_ranges_from_the_fermi_level": {"−1.5 to 0 eV": 0.51, "−0.3 to 0 eV": 0.52, "0 to 0.3 eV": 0.48, "0 to 1.5 eV": 0.36}, "shares_at_the_fermi_level_percent": {"Ge 4p": 42, "Pd 4d": 29, "Ca 3d": 16, "Ge 4s": 4, "the rest": 8}, "states_at_the_fermi_level_per_eV_per_atom_of_its_element": {"Ca 3d": 0.41, "Pd 4d": 0.36, "Ge 4s": 0.05, "Ge 4p": 0.52}}, "structure": {"cell": {"a": 4.309, "c": 10.102}, "sites": [["Ca", "2a", 0, 0, 0], ["Pd", "4d", 0, 0.5, 0.25], ["Ge", "4e", 0, 0, 0.3762]], "relaxed_in": "r²SCAN", "starting_structure": "a calculated one from the Materials Project"}, "ground_state": {"method": "r²SCAN", "program": "our DFT code", "energy_above_hull_meV_per_atom": 0, "magnetic_order": "none"}, "notes_on_the_results": {"notes": ["Within 1.5 eV of the Fermi level the density of states, per eV and atom and averaged over about 0.1 eV, is highest (0.58) at −1.40 eV. It stays above half of that from −1.58 to +1.33 eV. Within 1.5 eV of the Fermi level it is lowest (0.26) at the upper end of that range.", "The remaining notes are on the crystal's structure and ground state.", "Learned potentials relaxed some other structures of this formula and put them higher, and DFT didn't calculate them, so one may still be lower."]}, "run_times": {"this_property": ["Our DFT code, r²SCAN single point with density of states, 2 runs (5 atoms, 9×9×9 k-mesh, 17×17×17 k-mesh for the density of states): 19 to 20 s each on 4 vCPUs (AMD EPYC).", "Of these, the runs added for the analysis of the shells used 76 vCPU-seconds.", "Of these, the runs added for the analysis of the Fermi level used 80 vCPU-seconds."]}}